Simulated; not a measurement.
{"formula": "MnPd6Zn", "space_group": "P4/mmm", "property": "magnetocrystalline anisotropy and orbital moments", "method": {"name": "r²SCAN with spin–orbit coupling, in the projected form, by second variation, summed by tetrahedra", "program": "dft", "known_error": "On 20 ferromagnetic metals in our tests, given their measured structures and orders, it had the measured easy direction for 16 and the anisotropy constant within a factor of two for 10, but another order can reverse its sign. r²SCAN has no unique form for spins that can tilt. On 60 random magnets with small cells, in the DFT code but with smearing, older PAW data and coarser k-meshes, the spin–orbit part in its multicollinear form, which we trust less, differed from the projected form's by a median of 21%, and had the other sign for 6. In the projected form, second variation came within 10% of self-consistent runs for 56 of the 58 of those that had both."}, "notes": ["The anisotropy is for 0 K, and includes the dipolar energy. We haven't tested the orbital moments against measurements.", "An element's sites are numbered as they come in the structure.", "The remaining notes are on the crystal's structure and ground state.", "r²SCAN can give a metal moments that are too large, or that the real one lacks, and can choose the wrong order."], "values": {"anisotropy_constant_MJ_per_m3": -0.057, "anisotropy_energy_meV_per_magnetic_atom": -0.042, "easy_plane_at_right_angles_to": "c", "direction_is_clear_of_the_k_point_error": false, "orbital_moments_μB": {"spins along c": {"Mn": 0.014, "Pd1": 0.016, "Pd3": 0.009}, "spins along a": {"Mn": 0.015, "Pd1": 0.018, "Pd3": 0.007}}}, "structure": {"cell": {"a": 3.891, "c": 7.749}, "sites": [["Mn", "1a", 0, 0, 0], ["Pd", "1c", 0.5, 0.5, 0], ["Pd", "1d", 0.5, 0.5, 0.5], ["Pd", "4i", 0, 0.5, 0.2516], ["Zn", "1b", 0, 0, 0.5]], "relaxed_in": "r²SCAN", "starting_structure": "a calculated one from the Alexandria database"}, "ground_state": {"method": "r²SCAN", "program": "dft", "energy_above_hull_meV_per_atom": 24, "magnetic_order": "antiferromagnetic"}, "notes_on_the_results": {"notes": ["In the calculated order, spins are parallel out to 5.50 Å, and opposed in all of the Mn–Mn pairs at 7.75 Å and in none at 7.78 Å. The real crystal's pattern can be another.", "Spin–orbit coupling is added to the collinear state by second variation. In r²SCAN the spin moments within atomic spheres are Mn ±4.14, Pd1 ±0.21, Pd3 ±0.12 μB.", "The spins come out lying in the plane at right angles to c. Along c they cost 0.042 meV per magnetic atom more, so K = −0.057 MJ/m³, to within about 0.041 from the k-points and how they are summed. K is too near its error, so which direction is easier isn't settled.", "In meV per magnetic atom, the energy along a less that along c is made of +0.072 from spin–orbit coupling in second variation with smearing, +0.018 from removing the smearing and −0.132 from the dipolar fields between the atoms (without a sample's shape). Half the change in each element's spin–orbit energy is Mn +0.022, Pd +0.046, Zn +0.000. That splits what two elements cause together equally between them, and would add up to the first part if second order were exact.", "Orbital moments are means over a site's atoms, projected on orthogonalised (Löwdin) atomic orbitals, in second variation, and positive where parallel to the atom's spin.", "The dipolar part is summed over the spin density of the run without spin–orbit coupling. It leaves out each atom's field on itself, taking an atom to be all the points that lie nearest to it.", "In its projected form, r²SCAN sees the spin density only along the direction that is being tested, so a tilt of the spins away from that direction has no exchange field.", "The finest k-mesh has 1,600 points. The directions' energies are summed on it by tetrahedra, which have no smearing but converge more slowly with the k-mesh. The density, the spin and orbital moments and the elements' shares have a Gaussian smearing of 0.1 eV. The PAW data and the cutoff, of 528 eV, are the defaults of the DFT code."]}, "run_times": {"this_property": ["r²SCAN single point (16 atoms, 200 k-points, spin-polarised): 26 s on 8 vCPUs (Intel Xeon).", "NumPy and SciPy, dipolar sum over the spin density: 7 s on 8 vCPUs (Intel Xeon).", "r²SCAN single point with force-theorem magnetic anisotropy, continued from the converged state (16 atoms, 200 k-points, 1,600-point k-mesh for the non-self-consistent bands, spin-polarised): 3.9 min on 8 vCPUs (Intel Xeon).", "Together these used 36 vCPU-minutes."]}}